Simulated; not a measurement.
{"material": "amorphous SiO₂/largely crystalline HfO₂ with an oxide layer of 50% Ce and 50% Ge", "family": "dipole layers between amorphous silica and largely crystalline hafnia", "design": {"dopant": "Ge", "codopant": "Ce", "share": 50}, "added_cations_1e14_per_cm2": {"Ce": 3.63, "Ge": 3.63}, "method": "Learned potentials made this structure. NEP89 quenched the two films, and PET-MAD relaxed them, and then, with every mass set to 25 u, melted the middle of the stack at 5000 K, held it at 3200 K for 4.5 ps, cooled it to 1400 K in 9 ps and then to 100 K, and relaxed it. r²SCAN at 500 eV (PAW, Γ point, dipole correction) then relaxed it for up to 12 steps, towards 0.12 eV/Å. Atoms tagged 0 stayed where the potentials put them, and those tagged 2 moved as one body. The undoped stacks' and crystalline oxides' values were calculated beforehand in the DFT code, with the same PAW files. A threshold shift is the vacuum step of a blank, which is the same stack with a layer of HfO₂, less this stack's.", "check_against_measurements": "This method missed its check: for six elements, differences between mean shifts were 0.32 V off, where 0.25 was allowed and predicting no change gives 0.44. That supports a large change's direction, and not its size. The other quantities are unchecked. No measured shift was compared for Ce. No measured shift was compared for Ge.", "limits": "There is no silicon channel, gate metal or fixed charge, and the layer was put at the interface by hand. The potentials have no explicit long-range electrostatics. PET-MAD's energies favour large dipoles more than r²SCAN's do, so it probably exaggerates differences between layers. The slab's free faces can set its gap. The melt's height is fixed by an assumed volume for each oxide, which the added thickness mostly repeats.", "note": "This is one small glass. Its step scatters from glass to glass by 0.6 to 1.2 V, depending on the layer, so only the mean of many is a prediction. A state's shares are as the DFT code divides it among the atoms, and another division would give other shares.", "zero_of_the_shifts": "The blank only adds HfO₂ to HfO₂, which should shift nothing, yet its vacuum step lies 0.26 ± 0.05 V from that of the stack with no layer, for an unknown cause. So the zero of these shifts is unsure by about that much, and those from the blank were mostly more negative than the measured ones.", "threshold_shift_of_all_cells_V": {"mean": -0.392, "standard_error": 0.061, "cells": 122, "mean_from_the_stack_with_no_layer": -0.126}, "r2SCAN": {"vacuum_step_hafnia_less_silica_eV": -0.489, "slab_gap_eV": 0.438, "highest_filled_state_shares": {"O": 0.95, "Si": 0.0, "Hf": 0.04, "Ce": 0.0, "Ge": 0.0}, "lowest_empty_state_shares": {"O": 0.03, "Si": 0.0, "Hf": 0.0, "Ce": 0.97, "Ge": 0.0}, "threshold_shift_V": -1.104, "largest_force_left_eV_per_angstrom": 0.053, "dopants": {"Ce": {"effective_coordination_number": 4.14, "oxygen_bond_angstrom": 2.185, "share_of_its_oxygens_on_Si": 0.11, "share_of_its_oxygens_on_Hf": 0.72}, "Ge": {"effective_coordination_number": 3.96, "oxygen_bond_angstrom": 1.753, "share_of_its_oxygens_on_Si": 0.21, "share_of_its_oxygens_on_Hf": 0.5}}, "Si_O_Si_bridges": 46, "oxygens_on_one_Si": 5, "O_O_bonds": 0}, "structure_from_the_learned_potentials": {"cell_angstrom": [10.5, 10.5, 29.0], "elements": "O O O Si O Si O Si O O O Si Si O Si O Si O O Si O O O Si Si O O O Si Si O Si O Si O Si O Si O Si O O Si O Si O O O O Si O O O O O O O O O O Si O Si O Si O O O O O Si O O O O O Hf O Hf Hf Hf Hf O O O O Hf O O Hf O O Hf O O Hf O O Hf O O O Hf O O O O Hf O Hf Hf O O O Hf O Hf O Hf O Hf O O Hf O O O O O O O O O O Hf Hf O Hf O Hf O O Hf O O O Ce O O O O O Ce O Ge O Ge O Ce O O Ce Ge O Ge O O O", "tags": "000101100101110000010110110111000110101010011011010010101100001101010001111121112211212122222212221121112121221222111212111222212112112122122112111111111111111111111111", "positions_angstrom": [[5.747, 2.725, 7.412], [1.735, 3.892, 5.443], [0.318, 4.396, 7.59], [6.421, 2.871, 8.855], [6.294, 5.914, 7.272], [3.462, 3.652, 13.482], [1.839, 4.218, 9.723], [0.259, 4.372, 5.962], [9.318, 0.576, 5.182], [8.657, 5.084, 11.991], [5.131, 6.697, 5.176], [0.062, 8.659, 11.329], [0.647, 5.032, 9.011], [0.361, 3.267, 11.696], [8.843, 1.992, 5.842], [10.344, 5.91, 5.559], [7.461, 5.685, 8.374], [9.013, 8.357, 5.822], [1.593, 8.544, 7.546], [6.278, 0.166, 10.103], [6.5, 4.325, 5.221], [5.754, 9.256, 9.456], [9.821, 9.966, 11.918], [5.953, 2.95, 5.823], [1.67, 8.066, 9.064], [6.25, 5.492, 13.745], [3.918, 0.04, 8.408], [9.797, 4.741, 9.85], [9.423, 3.841, 11.145], [4.316, 8.974, 8.737], [9.634, 3.344, 5.352], [9.035, 6.769, 6.024], [1.346, 0.962, 8.214], [1.886, 3.497, 11.155], [4.72, 2.891, 12.631], [6.416, 5.857, 5.643], [0.74, 9.035, 9.925], [2.049, 9.017, 6.063], [2.891, 2.234, 10.894], [10.226, 0.905, 8.245], [7.385, 6.367, 9.865], [4.352, 7.884, 7.515], [3.193, 3.701, 6.171], [1.133, 6.556, 9.041], [8.233, 6.584, 11.249], [0.735, 9.336, 5.206], [3.175, 8.291, 9.673], [4.914, 7.447, 15.326], [9.304, 1.963, 7.411], [4.512, 2.315, 11.108], [8.743, 6.346, 7.596], [9.842, 10.011, 7.518], [8.448, 1.05, 12.946], [4.4, 3.028, 5.258], [7.557, 10.348, 11.038], [3.531, 5.275, 6.652], [5.308, 3.224, 10.007], [2.596, 4.382, 12.304], [7.236, 1.981, 5.507], [2.794, 10.474, 6.171], [9.833, 9.723, 5.918], [7.792, 6.409, 5.068], [8.926, 0.825, 11.247], [8.509, 2.528, 11.082], [3.943, 6.858, 6.279], [9.766, 0.882, 9.798], [7.516, 4.09, 8.691], [9.591, 7.405, 10.978], [2.828, 7.73, 5.465], [3.059, 2.506, 7.294], [2.815, 0.906, 7.523], [6.85, 1.32, 9.115], [3.694, 10.475, 16.131], [5.16, 2.338, 15.355], [2.188, 7.829, 14.899], [3.919, 7.236, 12.759], [0.448, 5.633, 23.501], [0.441, 7.123, 18.504], [5.685, 1.295, 19.251], [0.259, 2.329, 19.602], [2.2, 8.297, 22.397], [7.447, 5.634, 23.501], [9.432, 9.504, 18.05], [5.756, 8.311, 20.27], [7.449, 6.886, 21.918], [5.76, 3.055, 20.254], [9.198, 8.297, 22.4], [10.417, 2.159, 14.934], [7.446, 4.162, 22.114], [5.695, 3.046, 22.404], [0.447, 9.412, 22.114], [9.196, 4.486, 23.929], [7.449, 0.381, 23.507], [7.446, 1.635, 21.926], [7.715, 7.42, 15.309], [0.448, 0.38, 23.508], [5.702, 9.734, 23.929], [2.198, 4.484, 23.931], [4.128, 0.892, 14.384], [9.132, 5.607, 20.319], [7.45, 9.415, 22.11], [4.245, 2.304, 18.189], [0.198, 3.245, 16.611], [7.378, 0.212, 19.32], [5.693, 1.678, 23.88], [7.445, 6.816, 18.514], [2.196, 6.926, 23.869], [0.552, 9.001, 19.182], [5.698, 6.929, 23.871], [3.946, 5.633, 23.5], [7.582, 8.655, 19.42], [3.944, 4.16, 22.111], [9.196, 9.732, 23.932], [9.199, 1.676, 23.88], [2.779, 0.73, 17.966], [9.34, 8.482, 20.332], [3.288, 8.502, 16.354], [2.195, 1.674, 23.882], [6.42, 7.261, 16.84], [5.695, 4.488, 23.926], [0.552, 5.771, 19.794], [9.061, 2.952, 20.319], [6.812, 2.029, 17.559], [2.196, 3.043, 22.406], [0.447, 6.885, 21.916], [3.948, 6.886, 21.916], [2.2, 9.731, 23.927], [4.374, 7.51, 17.774], [9.2, 6.927, 23.873], [6.846, 9.106, 17.406], [2.254, 8.335, 20.27], [0.447, 1.633, 21.924], [8.319, 0.248, 15.411], [2.614, 5.785, 19.686], [9.196, 3.045, 22.405], [4.003, 7.378, 19.771], [3.945, 1.634, 21.924], [5.7, 8.297, 22.397], [9.853, 4.887, 15.665], [3.95, 0.381, 23.507], [3.952, 9.413, 22.113], [5.227, 5.614, 19.65], [8.268, 0.406, 17.438], [0.448, 4.16, 22.114], [5.098, 0.811, 11.023], [1.157, 0.523, 19.268], [8.221, 5.415, 14.549], [3.797, 4.867, 14.496], [4.253, 10.469, 19.108], [2.057, 3.043, 20.292], [6.601, 4.837, 16.593], [1.834, 2.382, 17.254], [7.42, 4.876, 19.797], [1.169, 8.066, 12.342], [8.844, 1.673, 14.5], [5.825, 10.262, 13.864], [6.405, 3.125, 16.199], [0.33, 4.171, 18.548], [7.504, 9.313, 13.576], [3.097, 9.995, 13.356], [7.8, 3.032, 15.01], [3.79, 4.027, 19.427], [4.728, 6.284, 13.999], [1.973, 9.276, 17.613], [2.612, 8.338, 13.266], [7.494, 7.436, 12.406], [2.761, 2.376, 14.144], [9.631, 1.931, 17.709]]}, "structure_after_r2SCAN": {"cell_angstrom": [10.5, 10.5, 29.0], "elements": "O O O Si O Si O Si O O O Si Si O Si O Si O O Si O O O Si Si O O O Si Si O Si O Si O Si O Si O Si O O Si O Si O O O O Si O O O O O O O O O O Si O Si O Si O O O O O Si O O O O O Hf O Hf Hf Hf Hf O O O O Hf O O Hf O O Hf O O Hf O O Hf O O O Hf O O O O Hf O Hf Hf O O O Hf O Hf O Hf O Hf O O Hf O O O O O O O O O O Hf Hf O Hf O Hf O O Hf O O O Ce O O O O O Ce O Ge O Ge O Ce O O Ce Ge O Ge O O O", "tags": "000101100101110000010110110111000110101010011011010010101100001101010001111121112211212122222212221121112121221222111212111222212112112122122112111111111111111111111111", "positions_angstrom": [[5.747, 2.725, 7.412], [1.735, 3.892, 5.443], [0.318, 4.396, 7.59], [6.426, 2.868, 8.854], [6.294, 5.914, 7.272], [3.511, 3.606, 13.498], [1.867, 4.214, 9.74], [0.259, 4.372, 5.962], [9.318, 0.576, 5.182], [8.688, 5.072, 11.983], [5.131, 6.697, 5.176], [0.093, 8.621, 11.332], [0.675, 5.016, 9.014], [0.388, 3.254, 11.697], [8.843, 1.992, 5.842], [10.344, 5.91, 5.559], [7.461, 5.685, 8.374], [9.013, 8.357, 5.822], [1.593, 8.544, 7.546], [6.3, 0.166, 10.098], [6.5, 4.325, 5.221], [5.78, 9.264, 9.432], [9.819, 9.914, 11.901], [5.953, 2.95, 5.823], [1.7, 8.052, 9.061], [6.27, 5.528, 13.674], [3.918, 0.04, 8.408], [9.821, 4.713, 9.844], [9.452, 3.823, 11.147], [4.333, 8.978, 8.734], [9.634, 3.344, 5.352], [9.035, 6.769, 6.024], [1.346, 0.962, 8.214], [1.918, 3.483, 11.17], [4.765, 2.876, 12.627], [6.416, 5.857, 5.643], [0.791, 9.017, 9.947], [2.049, 9.017, 6.063], [2.919, 2.222, 10.896], [10.226, 0.905, 8.245], [7.402, 6.364, 9.872], [4.352, 7.884, 7.515], [3.193, 3.701, 6.171], [1.163, 6.539, 9.029], [8.281, 6.566, 11.241], [0.735, 9.336, 5.206], [3.204, 8.275, 9.668], [4.916, 7.402, 15.376], [9.304, 1.963, 7.411], [4.536, 2.303, 11.111], [8.743, 6.346, 7.596], [9.842, 10.011, 7.518], [8.549, 1.034, 12.968], [4.4, 3.028, 5.258], [7.565, 10.36, 11.052], [3.531, 5.275, 6.652], [5.323, 3.217, 10.009], [2.624, 4.346, 12.338], [7.236, 1.981, 5.507], [2.794, 10.474, 6.171], [9.833, 9.723, 5.918], [7.792, 6.409, 5.068], [8.948, 0.807, 11.258], [8.531, 2.514, 11.093], [3.943, 6.858, 6.279], [9.784, 0.876, 9.804], [7.516, 4.09, 8.691], [9.65, 7.357, 10.943], [2.828, 7.73, 5.465], [3.059, 2.506, 7.294], [2.815, 0.906, 7.523], [6.87, 1.32, 9.106], [3.773, 10.467, 16.184], [5.207, 2.305, 15.386], [2.169, 7.795, 14.986], [3.878, 7.168, 12.811], [0.54, 5.753, 23.565], [0.522, 7.183, 18.646], [5.776, 1.397, 19.278], [0.354, 2.405, 19.656], [2.292, 8.417, 22.46], [7.539, 5.754, 23.565], [9.564, 9.596, 18.079], [5.857, 8.41, 20.326], [7.541, 7.006, 21.981], [5.868, 3.148, 20.299], [9.29, 8.417, 22.463], [10.431, 2.232, 14.962], [7.538, 4.282, 22.177], [5.787, 3.166, 22.467], [0.539, 9.532, 22.177], [9.288, 4.606, 23.992], [7.541, 0.501, 23.571], [7.538, 1.755, 21.989], [7.7, 7.484, 15.277], [0.54, 0.5, 23.571], [5.794, 9.854, 23.992], [2.29, 4.604, 23.994], [4.185, 0.85, 14.425], [9.231, 5.747, 20.419], [7.542, 9.535, 22.174], [4.301, 2.406, 18.253], [0.262, 3.298, 16.661], [7.45, 0.278, 19.328], [5.785, 1.798, 23.943], [7.521, 6.88, 18.532], [2.288, 7.046, 23.932], [0.639, 9.074, 19.288], [5.79, 7.049, 23.935], [4.038, 5.753, 23.563], [7.66, 8.726, 19.467], [4.036, 4.28, 22.175], [9.288, 9.852, 23.995], [9.291, 1.796, 23.943], [2.87, 0.78, 18.007], [9.405, 8.616, 20.389], [3.296, 8.518, 16.412], [2.287, 1.794, 23.946], [6.459, 7.353, 16.893], [5.787, 4.608, 23.989], [0.67, 5.794, 19.89], [9.168, 3.075, 20.37], [6.889, 2.112, 17.577], [2.288, 3.163, 22.47], [0.539, 7.005, 21.98], [4.04, 7.006, 21.979], [2.292, 9.851, 23.99], [4.476, 7.62, 17.831], [9.292, 7.047, 23.937], [6.951, 9.171, 17.419], [2.364, 8.452, 20.333], [0.539, 1.753, 21.988], [8.353, 0.292, 15.432], [2.73, 5.902, 19.701], [9.288, 3.165, 22.468], [4.099, 7.495, 19.844], [4.037, 1.754, 21.988], [5.792, 8.417, 22.46], [9.826, 4.92, 15.694], [4.042, 0.501, 23.57], [4.044, 9.533, 22.176], [5.358, 5.718, 19.732], [8.366, 0.454, 17.475], [0.54, 4.28, 22.178], [5.112, 0.796, 11.012], [1.268, 0.608, 19.333], [8.224, 5.449, 14.558], [3.854, 4.802, 14.535], [4.361, 10.554, 19.142], [2.095, 3.241, 20.34], [6.623, 4.879, 16.539], [1.885, 2.398, 17.26], [7.554, 4.968, 19.865], [1.157, 8.042, 12.401], [8.875, 1.714, 14.518], [5.902, 10.271, 13.867], [6.441, 3.156, 16.192], [0.383, 4.258, 18.568], [7.584, 9.302, 13.618], [3.148, 9.91, 13.458], [7.789, 3.062, 14.951], [3.914, 4.132, 19.519], [4.74, 6.252, 14.043], [2.039, 9.32, 17.685], [2.596, 8.274, 13.35], [7.605, 7.456, 12.412], [2.82, 2.315, 14.141], [9.698, 2.002, 17.764]]}, "run_times": ["melt and quench of 2 cells with the learned potential PET-MAD, 64 runs (168 atoms): 2,917 to 5,629 s each on 4 vCPUs (AMD EPYC, Intel Xeon).", "r²SCAN relaxation, 128 runs (168 atoms): 474 to 12,619 s each on 16 vCPUs (AMD EPYC, Intel Xeon).", "HSE06 single point, 4 runs (168 atoms): 518 to 1,249 s each on 16 vCPUs (AMD EPYC, Intel Xeon)."]}